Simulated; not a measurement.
{"formula": "HgZn3S4", "space_group": "Pmn2_1", "property": "electronic permittivity and Born charges", "method": {"name": "HSE06 perturbation theory, with the ions held, on the structure from r²SCAN", "program": "dft", "known_error": "In our tests of HSE06 on 19 crystals without moments, the electronic permittivity was typically 2% from the measured one, and at worst 35% too low."}, "notes": ["The indices and the reflectance, at normal incidence, hold well below the gap and above the vibrations, and the polarisability is by Clausius and Mossotti's relation. A single permittivity is a mean over directions, and the single index and the reflectance follow from the mean electronic permittivity. The principal indices are listed lowest first, and the birefringence is their spread.", "Tensors have x along a and y in the plane of a and b, and a Born tensor is that of the atom at its site's listed position, with a row for each direction of the field. An element's sites are numbered in the structure's order.", "The structure's stability wasn't tested in HSE06.", "The values leave out spin–orbit coupling.", "The remaining notes are on the crystal's structure and ground state.", "The gap in r²SCAN is typically 20 to 30% too narrow, by our tests."], "values": {"electronic_permittivity": 5.61, "refractive_index": 2.37, "principal_refractive_indices": [2.353, 2.364, 2.388], "birefringence": 0.035, "reflectance_below_the_gap": 0.165, "electronic_polarisability_Å3_per_formula_unit": 24.3, "electronic_permittivity_tensor": [[5.59, 0, 0], [0, 5.54, 0], [0, 0, 5.7]], "born_charges_e": [{"site": "Hg", "mean": 2.4, "tensor": [[2.36, 0, 0], [0, 2.33, 0.02], [0, 0.01, 2.51]]}, {"site": "Zn1", "mean": 2.04, "tensor": [[2.02, 0, 0], [0, 2.0, 0.17], [0, -0.16, 2.1]]}, {"site": "Zn2", "mean": 2.06, "tensor": [[2.03, 0.12, -0.17], [-0.15, 2.04, -0.08], [0.17, 0.09, 2.12]]}, {"site": "S1", "mean": -2.11, "tensor": [[-2.06, 0, 0], [0, -2.1, -0.01], [0, 0, -2.18]]}, {"site": "S2", "mean": -2.13, "tensor": [[-2.07, 0, 0], [0, -2.1, -0.04], [0, 0.01, -2.23]]}, {"site": "S3", "mean": -2.16, "tensor": [[-2.16, -0.06, -0.02], [0.04, -2.11, -0.02], [0.01, 0.01, -2.22]]}]}, "structure": {"cell": {"a": 7.788, "b": 6.739, "c": 6.4}, "sites": [["Hg", "2a", 0, 0.1646, 0], ["Zn", "2a", 0, 0.8254, 0.495], ["Zn", "4b", 0.2494, 0.3358, 0.4933], ["S", "2a", 0, 0.1605, 0.3981], ["S", "2a", 0, 0.8086, 0.86], ["S", "4b", 0.2352, 0.657, 0.3584]], "relaxed_in": "r²SCAN", "starting_structure": "a calculated one from the Alexandria database"}, "ground_state": {"method": "r²SCAN", "program": "dft", "energy_above_hull_meV_per_atom": 16, "magnetic_order": "none"}, "run_times": {"this_property": ["HSE06 single point (16 atoms, 3×3×3 k-mesh): 31 s on 16 vCPUs (AMD EPYC).", "HSE06 DFPT permittivity and Born charges with their ground state (16 atoms, 3×3×3 k-mesh, 8×8×8 k-mesh for the field's response in a reduced basis, 2×2×2 k-mesh for the exact exchange in that response): 47 min on 32 vCPUs (Intel Xeon).", "Together these used 25 vCPU-hours."]}}